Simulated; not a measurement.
{"formula": "CuNiCr4Se8", "space_group": "F-43m", "property": "surface energy and work function", "of": {"face": "(1 1 1)", "terminations": ["Cr, with Cu at 0.73 Å beneath it as cut", "Ni, with 3 Se at 0.78 Å beneath it as cut"]}, "method": {"name": "r²SCAN on a slab", "program": "dft", "known_error": "In our r²SCAN tests on four faces of Fe and Ni, work functions were 0.25 to 1.0 eV too low, and Fe's mean surface energy matched measurement; other magnets' are untested."}, "notes": ["The slab was started in the crystal's magnetic order, and no other was tried at the face.", "The surface stress is rough: in our test on one face of a metal, it went from 0.8 to 1.9 N/m with the mesh and the thickness.", "The moments are sizes, for each element's outermost atoms, however deep those lie. Each is within a sphere whose radius is about 0.4 of its atom's shortest bond, so a change in that bond at the face changes the value by that alone.", "The cut breaks 6.5 Cr–Se (2.54 Å), 2.2 Cu–Se (2.38 Å) and 2.2 Ni–Se (2.35 Å) bonds per nm², for the two new faces together.", "The slab's two sides differ, so its energy and stress are their means, and any pair of numbers is in the order of the terminations.", "The slab is bare and stoichiometric. A learned potential (PET-OMat) chose its cut and starting positions, from which r²SCAN relaxed it, with its middle held. A reconstruction may have been missed, and no other thickness was tried.", "The remaining notes are on the crystal's structure and ground state.", "Without a U, r²SCAN can turn an insulating sulfide or selenide with moments into a metal, as r²SCAN did GaV₄S₈ in our tests, though most such metals had no gap in HSE06 either.", "r²SCAN can give a metal moments that are too large, or that the real one lacks, and can choose the wrong order."], "caution": "Some of these results are doubtful; see the notes after them.", "structure": {"cell": {"a": 10.362}, "sites": [["Cu", "4a", 0, 0, 0], ["Ni", "4c", 0.25, 0.25, 0.25], ["Cr", "16e", 0.6259, 0.6259, 0.6259], ["Se", "16e", 0.3811, 0.3811, 0.3811], ["Se", "16e", 0.8676, 0.8676, 0.8676]], "relaxed_in": "r²SCAN", "starting_structure": "a calculated one from the Materials Project", "slab": {"atoms": 28, "thickness_A": 12.0, "surface_cell": {"a": 7.33, "b": 7.33, "gamma": 120.0}}}, "values": {"mean_surface_energy_J_per_m2": 0.76, "work_function_eV": [3.85, 6.24], "mean_tensile_surface_stress_averaged_over_directions_N_per_m": 0.1, "outer_atoms_move_out_from_slab_middle_A": [{"Cr": -0.24}, {"Ni": -1.84}], "moment_within_spheres_of_topmost_atoms_μB": [{"Cr": 3.27, "Ni": 1.18}, {"Cr": 2.83, "Ni": 1.0}], "their_moment_within_spheres_in_the_crystal_μB": [{"Cr": 2.84, "Ni": 1.22}, {"Cr": 2.84, "Ni": 1.22}]}, "ground_state": {"method": "r²SCAN", "program": "dft", "energy_above_hull_meV_per_atom": 2, "magnetic_order": "ferrimagnetic"}, "notes_on_the_results": {"notes": ["Relaxing moves Ni atoms by up to 1.8 Å, so the values are of a face that has rearranged, and may no longer end as it was cut.", "Another cut of this face gives 0.85 J/m², as the mean of its two sides."]}, "run_times": {"this_property": ["The learned potential PET-OMat, first guess at the structure, which DFT may not use (14 atoms): 9 s on 4 vCPUs (AMD EPYC).", "The learned potential PET-OMat, screening and relaxations of candidate slabs, 3 runs (at most 96 atoms): from 52 s (1 face) to 4.4 min (7 faces) on 16 vCPUs, summing to 7.3 min.", "r²SCAN relaxation in a fixed cell, 5 runs (spin-polarised, cell with vacuum): from 57 s (28 atoms, 25 k-points, 4 steps) to 5.3 min (42 atoms, 20 k-points, 5 steps) on 16 vCPUs (Intel Xeon), summing to 14 min.", "r²SCAN single point, 8 runs (spin-polarised): from 86 s (28 atoms, 64 k-points, cell with vacuum) to 17 min (14 atoms, 704 k-points) on 16 vCPUs (Intel Xeon), summing to 41 min.", "Together these used 17 vCPU-hours.", "These runs were for 5 cuts of its faces together."]}}